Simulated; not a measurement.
{"formula": "RbFe(SeO4)2", "space_group": "P321", "property": "band gap and magnetic moments under pressure", "method": {"name": "r²SCAN+U (U = 2.5 eV on Fe), from cells of slightly less and more volume with the shape and atoms relaxed, at 0 K", "program": "dft", "known_error": "In our tests of r²SCAN on nine mostly stiff crystals without moments, the gap's dE/d ln V was on average 1.0 eV from the measured one and its dE/dP 7 meV per GPa, though a soft crystal's error per GPa can be many times that, and those tests say nothing of a magnet's slopes."}, "notes": ["The remaining notes are on the crystal's structure and ground state.", "A real form can lie above another if it is made at high pressure or temperature. DFT can also misrank two forms, as r²SCAN puts rutile above anatase, and hcp Co above bcc.", "In our tests on oxides, the gap in r²SCAN with a U missed measured ones by 0.5 eV on average, and was about as often too wide as too narrow.", "r²SCAN+U can choose the wrong magnetic order, or give one to a crystal that really has none."], "caution": "Some of these results are doubtful; see the notes after them.", "structure": {"cell": {"a": 5.11, "c": 8.518}, "sites": [["Rb", "1a", 0, 0, 0], ["Fe", "1b", 0, 0, 0.5], ["Se", "2d", "1/3", "2/3", 0.2847], ["O", "2d", "1/3", "2/3", 0.095], ["O", "6g", 0.0699, 0.7384, 0.3478]], "relaxed_in": "r²SCAN+U (U = 2.5 eV on Fe)", "starting_structure": "a calculated one from the Materials Project"}, "values": {"gap_slope_with_pressure_meV_per_GPa": null, "gap_slope_with_log_volume_eV": null, "least_direct_gap_slope_with_log_volume_eV": null, "log_moment_slope_with_log_volume": null, "hydrostatic_bulk_modulus_GPa": null}, "ground_state": {"method": "r²SCAN+U", "program": "dft", "energy_above_hull_meV_per_atom": 48, "band_gap_eV": 2.46, "magnetic_order": "ferromagnetic", "kind_of_order_is_decided_in_this_method": false}, "notes_on_the_results": {"notes": ["Under pressure the cell's shape doesn't follow smoothly, so the numbers that follow may be far off, and don't count as results. With 2% less and more volume (steps of 0.02 in ln V), and the shape and atoms relaxed, in the same magnetic order, the pressure changes by +0.32 and −0.28 GPa, which is a bulk modulus of 15.0 GPa. Each 1% of volume changes a by 0.42% and c by 0.16%. The r²SCAN+U gap changes by −4 meV when squeezed and by 0 meV when stretched, so dE/d ln V is 0.10 eV and dE/dP is −6.5 meV per GPa. The least direct gap changes by −11 meV when squeezed and by −14 meV when stretched. Those make no single slope. The squeezed side alone gives a dE/d ln V of 0.57 eV and the stretched side −0.72, and neither counts as a result. The integral of the spin density's size, which is 0.42 μB per atom, changes by −0.03% when squeezed and by +0.03% when stretched, so d ln m/d ln V is 0.01. The net moment doesn't change.", "A small strain leads to a lower energy, so the structure may be unstable, and these results are for it with its symmetry kept.", "The remaining notes are on the crystal's structure and ground state.", "The crystal lies 48 meV per atom above another structure of this formula, one from Alexandria in space group R-3.", "The magnetic order is undecided, since the lowest states are too close to rank with confidence."]}, "run_times": {"this_property": ["r²SCAN+U relaxation in a fixed cell, 7 runs (12 atoms, 243 k-points, spin-polarised): from 13 s (1 step) to 28 s (4 steps) on 16 vCPUs (AMD EPYC), summing to 2.6 min.", "r²SCAN+U single point with band energies, 3 runs (12 atoms, 243 k-points, bands at 28 k-points, spin-polarised): 14 to 16 s each on 16 vCPUs (AMD EPYC), summing to 45 s.", "Together these used 54 vCPU-minutes."]}}